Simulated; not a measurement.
{"formula": "Sc8RhZn2", "space_group": "C2/m", "property": "Bader charges", "method": {"name": "r²SCAN, with Bader's analysis of the density", "program": "our DFT code", "known_error": "In our tests on over 100 crystals, our DFT code's and VASP's mean charges of an element differed by 0.01 e in the median, and by about 0.3 e at most, in perchlorates, where our DFT code's match a calculation with all the electrons."}, "notes": ["Sites are numbered by element in the order of the structure's list, and are given only where an element's atoms differ by 0.05 e or more.", "A Bader charge is not an oxidation state: in a salt it's usually smaller, and in an alloy it also counts how the atoms share the space.", "Our own script averages the atoms' charges, and gives any maximum of the density on a bond between two like atoms of a non-metal or metalloid to those atoms.", "Electrons between the atoms, as in an electride, count as an atom's unless the density has a maximum there."], "caution": "The crystal's structure or ground state is in some doubt; see the notes after the results.", "values": {"mean_charges_e": {"Sc": 1.16, "Rh": -3.79, "Zn": -2.75}, "charges_of_unlike_sites_e": {"Sc1": 1.01, "Sc2": 1.27, "Sc3": 1.16, "Sc4": 1.21}, "mean_basin_volumes_Å3": {"Sc": 14.9, "Rh": 41.1, "Zn": 35.1}}, "structure": {"cell": {"a": 16.065, "b": 4.827, "c": 6.351, "beta": 110.57}, "sites": [["Sc", "4i", 0.0918, 0, 0.4382], ["Sc", "4i", 0.1619, 0, 0.965], ["Sc", "4i", 0.3047, 0, 0.7022], ["Sc", "4i", 0.477, 0, 0.217], ["Rh", "2a", 0, 0, 0], ["Zn", "4i", 0.3212, 0, 0.2979]], "relaxed_in": "r²SCAN", "starting_structure": "a calculated one from the Alexandria database"}, "ground_state": {"method": "r²SCAN", "program": "our DFT code", "energy_above_hull_meV_per_atom": 39, "magnetic_order": "ferromagnetic", "kind_of_order_is_decided_in_this_method": false}, "notes_on_the_results": {"notes": ["The remaining notes are on the crystal's structure and ground state.", "The magnetic order is undecided, since the lowest states are too close to rank with confidence. DFT often gives a metal weak moments that the real one lacks, so this one's may not be real."]}, "run_times": {"this_property": ["Our DFT code, r²SCAN single point with Bader charges (11 atoms, 384 k-points, spin-polarised): 60 s on 16 vCPUs (AMD EPYC)."]}}